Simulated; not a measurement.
{"layers_of": "AlF", "formula": "AlF", "series": "Only the coverage changes.", "face": "Al₃Ta(110)", "about": "Part of a network of reactions for the thermal atomic layer deposition of Al3Ta on itself. The slab was cut from the crystal at rev-vdW-DF2's lattice (a = 3.846, c = 8.550 Å), and is 8.1 Å thick, with its lowest 57% of atoms held and Al outermost. In rev-vdW-DF2 it had the lowest surface energy of 23 endings of 9 low-index faces that aren't polar, each in its smallest cell, at chemical potentials midway between those of the film's equilibria with its two neighbouring solids. In rev-vdW-DF2's tests of this slab with Cl, CO and an adatom, a finer k-mesh than the energies' moved an energy of adsorption by up to 0.01 eV (0.7%), a wider cell (where the site was the same) by 0.01 eV (0.6%), and more held layers by 0.04 eV (2.3%), where the percentages are of those energies' mean size.", "method": "Plane-wave PAW DFT in our DFT code. rev-vdW-DF2 made the structures and vibrations, from starts that learned potentials proposed, and r²SCAN+rVV10, optB88-vdW and RPBE are single points on those structures. optB88-vdW is close kin to rev-vdW-DF2, so their agreement shows little. RPBE has no dispersion, so it binds large fragments too weakly, to the slab and to each other. A star marks what is adsorbed. Energies are electronic, with no zero-point energy unless they say so. PET-MAD ran with D3 dispersion. The slab is Al66Ta18, with its lowest 48 atoms held, in a cell of 1.40 nm² by 25 Å, with a dipole correction. Its k-mesh is 2×2 shifted for structures and 3×3 for energies, which are extrapolated from a Gaussian smearing of 0.2 eV. Each energy had a search for lower electronic states. rev-vdW-DF2's also tested for a magnet, and the other methods have spin only where it found one. Each layer is the lowest that was found with every copy whole and touching the slab, and with no atom of the slab over about 1.8 Å from its site. It has to repeat with the cell, so an order that doesn't fit is missed. Copies may not come within bonding distance, of about 1.25 single bonds, except by metal, Si or B atoms, or as bare P. Nothing here tests a layer against breaking up, or against a compound of the film.", "known_errors": ["Against 9 binding energies of H, O and small molecules on Ru, Rh and Ir, derived from measurements, the mean absolute error was 0.33 eV (29% of the mean size) in rev-vdW-DF2, 0.49 (43%) in r²SCAN+rVV10, 0.33 (29%) in optB88-vdW and 0.29 (25%) in RPBE. In rev-vdW-DF2, all of them were too strong. RPBE's error is mostly that of NH₃ and two alkanes, which it binds too weakly or not at all. In rev-vdW-DF2, 7 differences between them of over 0.2 eV (0.61 on average) were 25% off, and 100% had the right sign. So rev-vdW-DF2 missed our pass mark (0.2 eV and 25%, with differences under 50% off and 85% right in sign). Trends between faces are barely tested. No measured case had a halogen, a precursor or a large ligand, or was on Mo or a compound.", "Against the 7 densest layers seen in vacuum on Ru and Rh, the mean absolute error was 0.10 of a layer (17% of the mean size) in rev-vdW-DF2, 0.14 (23%) in r²SCAN+rVV10, 0.10 (17%) in optB88-vdW and 0.08 (14%) in RPBE. Ours end where one more molecule binds by under 30 kT, partly at assumed temperatures, and Cl's and Br's were 56% and 31% too dense in rev-vdW-DF2, though slow sticking may limit the measured ones. Against 2 measured falls of binding with coverage on Ru, the mean absolute error was 0.18 eV (41% of the mean size) in rev-vdW-DF2, 0.15 (34%) in r²SCAN+rVV10, 0.18 (40%) in optB88-vdW and 0.07 (16%) in RPBE. So rev-vdW-DF2 met our pass mark (20% in the layers, and 0.2 eV and 50% in the falls). No measured case was of a large ligand, or on Mo or a compound.", "For 42 random fragments and faces, a search twice as long from another seed differed by 0.010 eV a copy on average over 216 counts (4% of their mean change with coverage), and 0.24 at worst, where no atom of the slab had moved by over 0.8 Å. Where one had, it was 0.037 eV a copy on average over 69 counts (11% of their mean change with coverage), and 0.23 at worst.", "In 54 random cases with no spin in the narrower cells, VASP's r²SCAN+rVV10 gave the changes in a copy's mean energy with coverage within 0.011 eV of this program's on average (2.4% of their mean size), and 0.05 eV at worst."], "search": "At each count the learned potential PET-MAD began 64 to 112 relaxations, of ordered and random arrangements and of changes to the lowest. Another learned potential also ranked the lowest, with short anneals. DFT relaxed up to 5 of each count, and a lower one may exist.", "reaction": "AlF(g) → AlF*", "how_to_read": "A further copy's energy is the mean for those added since the row before. Structures have z from the clean slab's highest atom. Only the last listed copy vibrates, with everything else still, and it needn't be a typical one.", "clean_face_in_rev-vdW-DF2": {"sides_Å": [[10.88, 0.0], [-2.72, 12.82]], "repeats_of_its_smallest_cell": 6, "work_function_eV": 4.01, "highest_atoms_Å": "Ta 2.72 0.00 -1.26; Ta 8.16 0.00 -1.26; Ta 5.44 4.28 -1.26; Ta 0.00 4.27 -1.26; Ta 2.72 8.55 -1.26; Ta 8.16 8.55 -1.26; Al 5.44 0.00 -1.05; Al 0.00 0.00 -1.05; Al 8.16 4.28 -1.05; Al 2.72 4.27 -1.05; Al 5.44 8.55 -1.05; Al 0.00 8.55 -1.05; Al 6.80 2.14 0.00; Al 1.36 2.14 0.00; Al -1.36 6.41 0.00; Al 4.08 6.41 0.00; Al 6.80 10.69 0.00; Al 1.36 10.69 0.00; Al 4.08 2.14 0.00; Al 9.52 2.14 0.00; Al 6.80 6.41 0.00; Al 1.36 6.41 0.00; Al 4.08 10.69 0.00; Al -1.36 10.69 0.00"}, "layers": [{"copies": 1, "per_nm²": 0.7, "each_further_copy_eV": {"rev-vdW-DF2": -1.27, "r²SCAN+rVV10": -1.65, "optB88-vdW": -1.19, "RPBE": -1.17, "range": "0.48 eV, 36% of their mean size (0.46 eV without RPBE)", "signs": "agree"}, "in_rev-vdW-DF2": {"copies_by_their_bonds": {"Al to 5 Al": 1}, "bonds_to_the_slab_Å": {"Al–Al": "2.75 to 2.86"}, "mean_bader_charge_e": -0.15, "work_function_eV": 4.6, "largest_move_of_a_slab_atom_Å": 0.23, "the_last_copy's_wavenumbers_cm-1": "34 76 114 127 179 757", "structure_Å": "Al -2.71 4.28 1.48; F -2.67 4.28 3.16"}}, {"copies": 3, "per_nm²": 2.2, "each_further_copy_eV": {"rev-vdW-DF2": -1.86, "r²SCAN+rVV10": -2.38, "optB88-vdW": -1.78, "RPBE": -1.51, "range": "0.87 eV, 46% of their mean size (0.60 eV without RPBE)", "signs": "agree"}, "mean_of_all_copies_eV": {"rev-vdW-DF2": -1.66, "r²SCAN+rVV10": -2.13, "optB88-vdW": -1.58, "RPBE": -1.4}, "in_rev-vdW-DF2": {"copies_by_their_bonds": {"Al to 4 Al and 1 Ta; F to 1 Al": 1, "Al to 3 Al and 1 Ta": 1, "Al to 5 Al": 1}, "bonds_to_the_slab_Å": {"Al–Al": "2.52 to 3.17", "Al–Ta": "2.74 to 2.75", "F–Al": "1.95"}, "to_the_nearest_other_copy_Å": "1.85 to 2.67", "contacts_of_bonding_length_between_copies": {"Al–Al": 2, "Al–F": 1}, "mean_bader_charge_e": -0.15, "work_function_eV": 4.5, "largest_move_of_a_slab_atom_Å": 0.55, "the_last_copy_is_bonded": "Al to 5 Al", "the_last_copy's_wavenumbers_cm-1": "144 175 178 208 340 433", "structure_Å": "Al 6.09 4.55 1.36; F 6.84 2.97 1.88; Al 0.48 4.33 1.42; F -0.42 4.23 2.83; Al 3.14 4.30 1.39; F 4.65 4.40 2.51"}}, {"copies": 6, "per_nm²": 4.3, "each_further_copy_eV": {"rev-vdW-DF2": -1.8, "r²SCAN+rVV10": -2.24, "optB88-vdW": -1.76, "RPBE": -1.52, "range": "0.72 eV, 39% of their mean size (0.48 eV without RPBE)", "signs": "agree"}, "mean_of_all_copies_eV": {"rev-vdW-DF2": -1.73, "r²SCAN+rVV10": -2.18, "optB88-vdW": -1.67, "RPBE": -1.46}, "in_rev-vdW-DF2": {"copies_by_their_bonds": {"Al to 2 Al": 2, "Al to 3 Al and 1 Ta; F to 1 Al": 1, "Al to 3 Al and 1 Ta": 1, "Al to 4 Al and 1 Ta": 1, "Al to 5 Al": 1}, "bonds_to_the_slab_Å": {"Al–Al": "2.59 to 3.09", "Al–Ta": "2.70 to 2.77", "F–Al": "1.96"}, "to_the_nearest_other_copy_Å": "1.78 to 2.67", "contacts_of_bonding_length_between_copies": {"Al–F": 3, "Al–Al": 3}, "mean_bader_charge_e": -0.09, "work_function_eV": 5.09, "largest_move_of_a_slab_atom_Å": 0.22, "the_last_copy_is_bonded": "Al to 5 Al", "the_last_copy's_wavenumbers_cm-1": "132 144 153 196 282 425", "structure_Å": "Al 5.31 0.75 2.42; F 5.34 1.49 3.92; Al -0.48 4.19 1.39; F -1.40 5.66 1.90; Al 4.96 12.83 1.44; F 6.53 12.77 2.52; Al 0.22 12.85 1.44; F -1.42 12.93 2.44; Al -0.23 1.13 2.41; F -0.17 1.85 3.92; Al 2.54 4.28 1.54; F 0.84 4.29 2.57"}}, {"copies": 9, "per_nm²": 6.5, "each_further_copy_eV": {"rev-vdW-DF2": -1.9, "r²SCAN+rVV10": -2.44, "optB88-vdW": -1.85, "RPBE": -1.49, "range": "0.95 eV, 49% of their mean size (0.59 eV without RPBE)", "signs": "agree"}, "mean_of_all_copies_eV": {"rev-vdW-DF2": -1.79, "r²SCAN+rVV10": -2.27, "optB88-vdW": -1.73, "RPBE": -1.47}, "in_rev-vdW-DF2": {"copies_by_their_bonds": {"Al to 1 Al": 3, "Al to 3 Al and 1 Ta": 2, "Al to 4 Al and 1 Ta; F to 1 Al": 1, "Al to 4 Al": 1, "Al to 4 Al and 1 Ta": 1, "Al to 5 Al": 1}, "bonds_to_the_slab_Å": {"Al–Al": "2.49 to 3.17", "Al–Ta": "2.68 to 2.84", "F–Al": "1.86"}, "to_the_nearest_other_copy_Å": "1.75 to 2.58", "contacts_of_bonding_length_between_copies": {"Al–Al": 12, "Al–F": 7}, "work_function_eV": 4.58, "largest_move_of_a_slab_atom_Å": 0.65, "the_last_copy_is_bonded": "Al to 3 Al and 1 Ta", "the_last_copy's_wavenumbers_cm-1": "178 202 217 304 350 530", "structure_Å": "Al 9.65 6.32 2.64; F 8.18 6.03 3.63; Al 3.34 8.61 1.34; F 2.46 8.07 2.90; Al 5.56 4.01 1.55; F 6.74 2.57 1.88; Al 1.72 6.43 2.68; F 0.26 6.53 3.74; Al 3.00 4.00 2.00; F 2.72 5.32 3.60; Al 0.41 4.13 1.31; F -0.76 4.46 2.69; Al 5.91 8.51 1.41; F 7.23 9.17 2.49; Al 6.44 6.02 2.89; F 5.66 6.95 4.05; Al -2.11 9.05 1.39; F -1.36 8.19 2.80"}}, {"copies": 12, "per_nm²": 8.6, "each_further_copy_eV": {"rev-vdW-DF2": -1.82, "r²SCAN+rVV10": -2.32, "optB88-vdW": -1.74, "RPBE": -1.43, "range": "0.89 eV, 49% of their mean size (0.58 eV without RPBE)", "signs": "agree"}, "mean_of_all_copies_eV": {"rev-vdW-DF2": -1.8, "r²SCAN+rVV10": -2.28, "optB88-vdW": -1.73, "RPBE": -1.46}, "in_rev-vdW-DF2": {"copies_by_their_bonds": {"Al to 2 Al": 4, "Al to 3 Al and 1 Ta": 3, "Al to 3 Al and 1 Ta; F to 1 Al": 1, "Al to 4 Al and 1 Ta; F to 1 Al": 1, "Al to 4 Al and 1 Ta": 1, "Al to 4 Al": 1, "Al to 1 Al": 1}, "bonds_to_the_slab_Å": {"Al–Al": "2.51 to 3.16", "Al–Ta": "2.73 to 2.96", "F–Al": "1.92 to 1.99"}, "to_the_nearest_other_copy_Å": "1.82 to 1.91", "contacts_of_bonding_length_between_copies": {"Al–F": 9, "Al–Al": 11}, "mean_bader_charge_e": -0.11, "work_function_eV": 4.42, "largest_move_of_a_slab_atom_Å": 0.23, "the_last_copy_is_bonded": "Al to 2 Al", "the_last_copy's_wavenumbers_cm-1": "136 178 182 242 313 422", "structure_Å": "Al 2.59 5.46 2.15; F 0.99 4.70 2.77; Al 7.58 8.73 1.37; F 6.72 7.22 1.86; Al 2.25 8.41 1.69; F 2.61 7.09 3.01; Al -0.36 4.38 1.55; F -1.35 5.92 1.83; Al 8.03 -0.17 1.47; F 9.67 0.08 2.52; Al -0.34 8.77 1.51; F -1.92 8.63 2.56; Al 3.30 -0.10 1.51; F 1.83 -0.12 2.66; Al 0.38 1.04 2.46; F 0.35 1.77 3.97; Al 2.93 11.35 2.18; F 2.85 9.69 2.98; Al 4.89 4.35 1.53; F 6.55 4.43 2.50; Al 7.71 3.04 2.31; F 9.27 3.70 2.88; Al 5.67 1.17 2.32; F 6.78 2.14 3.61"}}, {"copies": 15, "per_nm²": 10.8, "each_further_copy_eV": {"rev-vdW-DF2": -1.87, "r²SCAN+rVV10": -2.48, "optB88-vdW": -1.83, "RPBE": -1.53, "range": "0.95 eV, 49% of their mean size (0.65 eV without RPBE)", "signs": "agree"}, "mean_of_all_copies_eV": {"rev-vdW-DF2": -1.81, "r²SCAN+rVV10": -2.32, "optB88-vdW": -1.75, "RPBE": -1.47}, "in_rev-vdW-DF2": {"copies_by_their_bonds": {"Al to 2 Al": 6, "Al to 3 Al and 1 Ta": 3, "Al to 2 Al and 1 Ta": 2, "Al to 1 Al": 2, "Al to 4 Al": 1, "Al to 4 Al and 1 Ta": 1}, "bonds_to_the_slab_Å": {"Al–Al": "2.59 to 3.17", "Al–Ta": "2.73 to 2.98"}, "to_the_nearest_other_copy_Å": "1.78 to 2.72", "contacts_of_bonding_length_between_copies": {"Al–Al": 22, "Al–F": 11}, "mean_bader_charge_e": -0.03, "work_function_eV": 5.36, "largest_move_of_a_slab_atom_Å": 0.26, "the_last_copy_is_bonded": "Al to 2 Al", "the_last_copy's_wavenumbers_cm-1": "51 80 134 164 216 771", "structure_Å": "Al 0.58 4.22 1.70; F 2.27 4.29 2.34; Al 0.07 7.16 2.16; F -0.01 5.50 2.92; Al 0.09 1.30 2.17; F 0.11 2.94 2.99; Al 6.13 4.17 1.39; F 4.78 4.16 2.67; Al 8.76 8.42 1.45; F 7.70 7.85 2.87; Al 6.02 7.33 2.41; F 5.21 6.42 3.65; Al 5.97 12.67 1.64; F 5.61 11.50 3.26; Al 3.60 5.58 2.74; F 2.64 6.23 3.96; Al 2.98 12.79 1.90; F 3.13 11.61 3.34; Al 2.42 0.09 1.45; F 3.95 0.38 2.46; Al 8.36 11.50 2.39; F 8.26 10.58 3.79; Al 0.03 9.86 2.38; F 0.31 10.57 3.88; Al 4.35 10.37 2.70; F 5.50 8.97 2.96; Al 2.21 8.52 1.40; F 3.09 9.06 2.92; Al 7.66 2.09 2.54; F 7.89 2.59 4.13"}}, {"copies": 18, "per_nm²": 12.9, "each_further_copy_eV": {"rev-vdW-DF2": -1.15, "r²SCAN+rVV10": -1.68, "optB88-vdW": -1.08, "RPBE": -0.61, "range": "1.07 eV, 95% of their mean size (0.60 eV without RPBE)", "signs": "agree"}, "mean_of_all_copies_eV": {"rev-vdW-DF2": -1.7, "r²SCAN+rVV10": -2.22, "optB88-vdW": -1.64, "RPBE": -1.33}, "in_rev-vdW-DF2": {"copies_by_their_bonds": {"Al to 2 Al": 6, "Al to 1 Al": 4, "Al to 4 Al and 1 Ta": 3, "Al to 5 Al": 1, "Al to 4 Al": 1, "Al to 3 Al and 1 Ta": 1, "Al to 2 Al and 1 Ta": 1, "Al to 5 Al and 1 Ta": 1}, "bonds_to_the_slab_Å": {"Al–Al": "2.59 to 3.16", "Al–Ta": "2.65 to 2.89"}, "to_the_nearest_other_copy_Å": "1.79 to 2.67", "contacts_of_bonding_length_between_copies": {"Al–Al": 34, "Al–F": 14}, "work_function_eV": 5.32, "largest_move_of_a_slab_atom_Å": 0.39, "the_last_copy_is_bonded": "Al to 5 Al and 1 Ta", "the_last_copy's_wavenumbers_cm-1": "159 199 254 262 304 509", "structure_Å": "Al 8.72 1.95 3.04; F 10.14 1.49 4.06; Al 8.11 11.38 2.35; F 8.06 11.24 4.01; Al 5.79 1.87 2.59; F 7.16 1.92 3.92; Al 2.18 12.23 2.21; F 2.77 11.37 3.72; Al 0.55 1.55 2.73; F 0.30 3.35 2.88; Al 2.18 8.49 1.35; F 3.03 8.94 2.95; Al 8.32 4.42 1.58; F 8.74 3.78 3.29; Al 8.75 8.49 1.39; F 7.50 8.25 2.68; Al 5.86 8.34 1.82; F 5.22 7.56 3.39; Al -0.72 12.74 1.31; F 0.48 12.64 2.75; Al 5.72 4.29 1.48; F 5.02 4.99 3.07; Al -0.06 9.84 2.38; F 0.17 10.23 4.00; Al 3.26 2.54 2.47; F 2.10 1.93 3.74; Al 0.84 4.51 1.63; F 2.54 4.24 2.42; Al 3.92 6.41 2.93; F 2.83 6.36 4.18; Al 0.06 7.23 2.10; F 0.29 5.71 3.00; Al 4.11 10.41 2.96; F 5.30 10.24 4.12; Al 7.43 -0.09 1.31; F 8.43 0.07 2.83"}}], "denser_layers": "With 19 copies PET-MAD's relaxations left no such layer: a copy broke up (30 starts); a copy rose out of contact with the slab (2 starts). DFT didn't try that count. So the last row is where the search ended, and a real layer may saturate before or after it.", "unevenness": "In rev-vdW-DF2 these counts lie above patches of a thinner and a denser layer: 3 (0.45 eV a cell), 6 (0.47 eV a cell), 9 (0.19 eV a cell). Either the copies gather into islands, or the cell or the search missed a lower arrangement.", "lower_structures": ["In rev-vdW-DF2, with 9 in the cell, a start in which a copy broke up ended 0.30 eV a cell lower, so that layer is at best metastable.", "In rev-vdW-DF2, with 12 in the cell, a start in which a copy broke up ended 0.47 eV a cell lower, so that layer is at best metastable.", "In rev-vdW-DF2, with 18 in the cell, a start in which a copy broke up ended 2.05 eV a cell lower, so that layer is at best metastable."], "whether_the_methods_agree_on_further_copies": {"margin_eV": 0.05, "on_each_member's_sign": {"agree": 7, "disagree": 0}, "on_each_pair's_order": {"agree": 11, "disagree": 1, "too_close_to_tell": 9}}, "run_times": ["a search for a fragment's layers with the learned potential PET-MAD (132 atoms): 3,572 s on 16 vCPUs (AMD EPYC).", "anneals by molecular dynamics, and relaxations with a learned potential, and not DFT, 7 runs (86 to 120 atoms): 82 to 120 s each on one shared H100.", "relaxations with a learned potential, and not DFT, 7 runs (86 to 120 atoms): 1 to 2 s each on one shared H100.", "rev-vdW-DF2 relaxation of a slab in our DFT code, 30 runs (84 to 120 atoms): 35 to 405 s each on 16 vCPUs (AMD EPYC, Intel Xeon).", "rev-vdW-DF2 single point on a slab in our DFT code, with a search for lower electronic states, 9 runs (84 to 120 atoms): 18 to 434 s each on 16 vCPUs (AMD EPYC, Intel Xeon).", "r²SCAN+rVV10 single point on a slab in our DFT code, with a search for lower electronic states, 8 runs (84 to 120 atoms): 126 to 238 s each on 16 vCPUs (AMD EPYC).", "optB88-vdW single point on a slab in our DFT code, with a search for lower electronic states, 8 runs (84 to 120 atoms): 29 to 98 s each on 16 vCPUs (AMD EPYC, Intel Xeon).", "RPBE single point on a slab in our DFT code, with a search for lower electronic states, 8 runs (84 to 120 atoms): 28 to 60 s each on 16 vCPUs (AMD EPYC).", "rev-vdW-DF2 force constants of an adsorbate by finite differences in our DFT code, 7 runs (86 to 120 atoms): 203 to 319 s each on 16 vCPUs (AMD EPYC, Intel Xeon)."]}